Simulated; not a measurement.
{"formula": "MgSnN2", "space_group": "I-42d", "property": "point defect", "of": {"defect": "Co on Sn's site"}, "method": {"name": "r²SCAN supercell at one k-point, searched from several starting structures in PBEsol, relaxed in VASP, given its energies by single points in our DFT code, corrected for its size, and set against HSE06's band edges", "program": "VASP 6.6.1 for the supercells' structures, with our DFT code for their energies, our DFT code for the band edges and the permittivity, and pydefect 0.10.1 for the correction", "known_error": "Twenty-nine levels of Ti to Cu, nearly all in tetrahedral semiconductors, were 0.2 eV from measured ones on average, but both in gaps of over 3.5 eV were 0.8 too high; formation energies were 0.5 eV off for Schottky and Frenkel pairs, nearly all in halides, and a like calculation of neutral oxygen vacancies was 0.8 eV off. All those tests but the oxygen vacancies' had VASP's energies for the supercells, and not our DFT code's. The cells weren't relaxed again in our DFT code, which would usually change the energies only slightly. A capture's relaxation and emission peak are more sensitive to that."}, "notes": ["Charges from +3 to −3 were calculated, in a supercell of 64 atoms whose images lie 9.7 Å apart. There, at one mean-value k-point, away from Γ, VASP relaxed 33 defect structures with PBEsol, and then, with r²SCAN, the best at each charge that the defect held. A relaxation stops, often at its first step in the second functional, once it is predicted to gain under 4 meV more in the first or 8 meV in the second, and that gain is counted. One that runs out of steps may have up to 50 meV left. The size correction (after Kumagai and Oba) uses a static permittivity of 9.3 to 10.2 by axis.", "Where Co has a partly filled d or f shell, its levels are less sure, since r²SCAN misplaces such a shell.", "The remaining notes are on the crystal's structure and ground state.", "The gap in r²SCAN is typically 20 to 30% too narrow, by our tests."], "caution": "Some of these results are doubtful; see the notes after them.", "structure": {"cell": {"a": 4.83, "c": 9.564}, "sites": [["Mg", "4a", 0, 0, 0], ["Sn", "4b", 0, 0, 0.5], ["N", "8d", 0.254, 0.25, 0.125]], "relaxed_in": "r²SCAN", "starting_structure": "a calculated one from the Open Quantum Materials Database"}, "values": {"host_band_gap_eV": 2.18, "stable_charges": [2, 1, 0, -1], "transition_levels": [{"charges": "+2/+1", "above_valence_band_eV": 0.35, "below_conduction_band_eV": 1.82}, {"charges": "+1/0", "above_valence_band_eV": 1.21, "below_conduction_band_eV": 0.97}, {"charges": "0/-1", "above_valence_band_eV": 1.88, "below_conduction_band_eV": 0.3}], "formation_energy_with_fermi_level_at_valence_band_top_eV": {"+3": 0.99, "+2": 0.81, "+1": 1.16, "0": 2.37, "-1": 4.25, "-2": 7.31}, "formation_energy_with_fermi_level_in_mid_gap_eV": 2.25, "growth_for_these_energies": {"chemical_potentials_from_elements_at_0_K_eV": {"Co": 0.0, "Sn": 0.0}, "in_equilibrium_with": ["elemental Co", "elemental Sn", "solid Mg₃N₂ from the Materials Project"]}, "unpaired_electrons": {"+2": 1, "+1": 0, "0": 5, "-1": 4}, "capture_of_a_carrier": {"charge_before": 2, "captures": "electron", "zero_phonon_line_eV": 1.82, "relaxation_energy_eV": 0.3, "mean_phonon_energy_meV": 78, "huang_rhys_factor": null, "classical_barrier_to_nonradiative_capture_eV": null, "emission_peak_if_radiative_eV": 1.52, "emission_width_at_300_K_eV": 0.38}}, "ground_state": {"method": "r²SCAN", "program": "our DFT code", "energy_above_hull_meV_per_atom": 21, "magnetic_order": "none"}, "notes_on_the_results": {"notes": ["Aligned by the mean electrostatic potential, HSE06's valence-band top lies 0.54 eV below r²SCAN's, and its conduction-band bottom 0.12 eV above r²SCAN's, whose gap is 1.51 eV with the supercell's settings. These values leave out spin–orbit coupling, which hardly changes the ground state's gap. Unless it is said below, a deep level stays put while those edges move, so its depth changes by that edge's shift.", "The formation energies and levels are from single points in our DFT code with r²SCAN, at the same k-point, on the structures that VASP relaxed: the perfect cell's and the defect's at charges of +3, +2, +1, 0, −1 and −2. The elements' energies are our DFT code's too, as the chemical potentials are. The structures, the spins, the orbitals that decide which states count and the relaxation that follows a capture are VASP's. So are r²SCAN's own gap and band edges above. Any other structure's energy is VASP's, plus the two codes' difference at the nearest of those charges.", "At a charge of −1, with four unpaired electrons and 78% of the atoms' spin on one Co, it has 4 N at 1.96 Å, where Sn had 4 N at 2.07 Å. At a charge of 0, with five unpaired electrons and 68% of the atoms' spin on one Co, it has 4 N at 1.90 Å, where Sn had 4 N at 2.07 Å. At a charge of +1, it has 4 N at 1.81 Å, where Sn had 4 N at 2.07 Å. At a charge of +2, with one unpaired electron and 59% of the atoms' spin on one Co, it has 4 N at 1.77 Å, where Sn had 4 N at 2.07 Å.", "By these energies the crystal can't form from N₂ at 1000 K and 1 bar (−1.03 eV for N), so the growth that needs the least of that gas is taken, whether or not it is the best.", "At a charge of +2 the defect can capture an electron from the conduction-band bottom, which frees 1.82 eV. The atoms then move, and give 0.30 eV to phonons, so the emission peaks at 1.52 eV. Of that relaxation, 0.13 eV is the correction for the cell's size, mostly for the ions' polarisation beyond it. The motion and its forces are only those within the cell. By the forces that set off that motion, the phonons' mean energy is 78 meV. That makes the band 0.36 eV wide at half its height in the cold, and 0.38 eV at 300 K. The classical barrier to capture and the Huang–Rhys factor are too sensitive to the small forces that were left on the initial structure to be given. Any error in HSE06's gap passes into these energies. Stiff modes rule the phonons' mean energy, so a Huang–Rhys factor made from it would be a lower bound. This isn't the light of a transition within Co's own d or f shells, which wasn't calculated. In our tests in GaN, this method's emission peaks were 0.15 to 0.9 eV too low.", "At a charge of +3, where it isn't stable, the last carriers may be the band's own, which only so small a cell holds near the defect. The level (+2/+1) lies inside r²SCAN's own valence band, and would leave the gap if it moved with that edge to HSE06's. Only the nearest neighbours are listed, so longer bonds may be left out.", "The remaining notes are on the crystal's structure and ground state.", "The crystal lies 21 meV per atom above another structure of this formula, one from the Materials Project in space group Pna2_1."]}, "run_times": {"this_property": ["Our DFT code, HSE06 single point (8 atoms, 147 k-points): 7.6 min on 16 vCPUs (AMD EPYC).", "Our DFT code, r²SCAN single point with band energies (8 atoms, 6×6×6 k-mesh, bands at 4 k-points): 8 s on 4 vCPUs (AMD EPYC).", "Our DFT code, r²SCAN DFPT Γ-point phonons, permittivity and Born charges with their ground state (8 atoms, 200 k-points, further k-points of its own for the field's response): 28 s on 16 vCPUs (AMD EPYC).", "pydefect, finite-size charge corrections, 41 runs: 1 to 3 s each on 4 vCPUs, summing to 98 s.", "Our DFT code, r²SCAN single point, 7 runs (64 atoms, 1 k-point): from 17 s (charged cell) to 96 s (spin-polarised, charged cell) on 4 vCPUs (Intel Xeon), summing to 8.7 min.", "Its runs, timed or not, include those on the perfect crystal, and any on an element, but not those behind its hull of competing phases."]}}